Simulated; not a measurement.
{"formula": "Nb2C", "space_group": "Pnma", "property": "surface energy and work function", "of": {"face": "(1 0 1)", "termination": "Nb, with Nb at 0.80 Å and Nb at 1.22 Å beneath it as cut"}, "method": {"name": "r²SCAN on a slab", "program": "dft", "known_error": "In our r²SCAN tests, work functions were 0.2 eV too low on average and up to 0.7 (37 faces of 16 crystals), and five elements' mean surface energies within 21% of measurement; compounds' are untested."}, "notes": ["The surface stress is rough: in our test on one face of a metal, it went from 0.8 to 1.9 N/m with the mesh and the thickness.", "The cut breaks 42.9 Nb–Nb (2.98 to 3.16 Å) and 5.4 Nb–C (2.25 Å) bonds per nm², for the two new faces together.", "The slab is bare and stoichiometric. A learned potential (PET-OMat) chose its cut and starting positions, from which r²SCAN relaxed it. A reconstruction may have been missed, and no other thickness was tried."], "structure": {"cell": {"a": 10.973, "b": 3.093, "c": 4.976}, "sites": [["Nb", "4c", 0.0461, 0.25, 0.246], ["Nb", "4c", 0.2033, 0.25, 0.7348], ["C", "4c", 0.3756, 0.25, 0.4902]], "relaxed_in": "r²SCAN", "starting_structure": "a calculated one from the Materials Project", "slab": {"atoms": 36, "thickness_A": 13.6, "surface_cell": {"a": 3.09, "b": 12.05, "gamma": 90.0}}}, "values": {"surface_energy_J_per_m2": 2.89, "work_function_eV": 3.63, "tensile_surface_stress_averaged_over_directions_N_per_m": 2.0, "outer_atoms_move_out_from_slab_middle_A": {"Nb": -0.16}}, "ground_state": {"method": "r²SCAN", "program": "dft", "energy_above_hull_meV_per_atom": 0, "magnetic_order": "none"}, "run_times": {"this_property": ["The learned potential PET-OMat, first guess at the structure, which DFT may not use (12 atoms): 12 s on 4 vCPUs (Intel Xeon).", "The learned potential PET-OMat, screening and relaxations of candidate slabs, 4 runs (at most 112 atoms): from 14 s (1 face) to 2.4 min (14 faces) on 16 vCPUs, summing to 4.2 min.", "r²SCAN relaxation in a fixed cell, 3 runs (cell with vacuum): from 35 s (12 atoms, 96 k-points, 5 steps) to 4.5 min (36 atoms, 48 k-points, 5 steps) on 16 vCPUs (AMD EPYC), summing to 7.8 min.", "r²SCAN single point, 6 runs: from 7 s (12 atoms, 1,188 k-points) to 1.8 min (36 atoms, 90 k-points, cell with vacuum) on 16 vCPUs (AMD EPYC), summing to 4.0 min.", "Together these used 4.3 vCPU-hours.", "These runs were for 3 cuts of its faces together."]}}